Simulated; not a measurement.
{"formula": "ThBeSn", "space_group": "P6_3/mmc", "property": "orbital make-up of the electronic states", "method": {"name": "r²SCAN, with Löwdin's projections of the states", "program": "our DFT code", "known_error": "In our tests on 61 crystals, our DFT code and VASP agreed within 0.05 eV on a centre and 1 point on a share nine times in ten, but another choice of orbitals often changes a share by 10 to 60% of itself, and typically moves a centre by 0.1 eV, or by 0.3 for an early metal's d and 0.7 for a metal's p."}, "notes": ["Our DFT code projects the states on free atoms' orbitals, made orthogonal by Löwdin's method, and our own script averages over energy, so counts and shares are approximate.", "A shell's centre is the mean energy of the middle 80% of its filled states, over all its element's atoms, and its marks are the means around their 10% and 90% points. Its count includes its share of the bonds, so a formally empty shell has one too.", "Energies are from the Fermi level, and states are counted down to −12 eV, or −17 for Th 6d, Sn 5s and Sn 5p. A shell may have gaps between its marks, so its centre is a mean and needn't be a level. Weight in a distant band can pull a mark far out, and the centre too.", "Densities of states are of both spins, and are converged to about 5%, except beside narrow peaks and in dips. Those at the Fermi level are averaged over about 0.1 eV, so beside a steep edge they take in its tail.", "The rest of the states lies in shells that aren't named, such as most elements' outer s, or in no orbital, as between the atoms. Most metals' empty p shells aren't projected on, so their neighbours' counts and shares take in part of that weight.", "The d shell of Th is wide enough to take in part of the neighbours' states, so its weight in the filled states and at the Fermi level can be too high.", "The f shell of Th is empty in the free atom, so its count is mixed in from other states, and its weight in the filled states and at the Fermi level depends much on the projection.", "These states are calculated without spin–orbit coupling, which would split Sn 5p, Th 5f and Th 6d."], "structure": {"cell": {"a": 4.21, "c": 8.825}, "sites": [["Th", "2a", 0, 0, 0], ["Be", "2c", "1/3", "2/3", 0.25], ["Sn", "2d", "1/3", "2/3", 0.75]], "relaxed_in": "r²SCAN", "starting_structure": "a calculated one from the Alexandria database"}, "values": {"filled_shells": {"Th 6d": {"electrons_per_atom": 2.8, "centre_eV": -2.31, "lower_mark_eV": -6.5, "upper_mark_eV": -0.8}, "Th 5f": {"electrons_per_atom": 0.4, "centre_eV": -1.91, "lower_mark_eV": -4.9, "upper_mark_eV": -0.4}, "Sn 5s": {"electrons_per_atom": 1.0, "centre_eV": -8.51, "lower_mark_eV": -9.3, "upper_mark_eV": -6.1}, "Sn 5p": {"electrons_per_atom": 2.6, "centre_eV": -3.13, "lower_mark_eV": -5.2, "upper_mark_eV": -1.7}}, "states_at_the_fermi_level_per_eV_per_atom": 0.19, "mean_states_per_eV_per_atom_in_ranges_from_the_fermi_level": {"−1.5 to 0 eV": 0.44, "−0.3 to 0 eV": 0.11, "0 to 0.3 eV": 0.41, "0 to 1.5 eV": 1.0}, "shares_at_the_fermi_level_percent": {"Th 6d": 50, "Th 5f": 27, "Sn 5p": 6, "the rest": 17}, "states_at_the_fermi_level_per_eV_per_atom_of_its_element": {"Th 6d": 0.28, "Th 5f": 0.15, "Sn 5s": 0.001, "Sn 5p": 0.036}}, "ground_state": {"method": "r²SCAN", "program": "our DFT code", "energy_above_hull_meV_per_atom": 0, "magnetic_order": "none"}, "notes_on_the_results": {"notes": ["Within 1.5 eV of the Fermi level the density of states, per eV and atom and averaged over about 0.1 eV, is highest (2.40) at the upper end of that range. Within 1.5 eV of the Fermi level it is lowest (0.084) at −0.20 eV."]}, "run_times": {"this_property": ["Our DFT code, r²SCAN single point with density of states (6 atoms, 400 k-points, 2,592-point k-mesh for the density of states): 12 s on 4 vCPUs (AMD EPYC)."]}}